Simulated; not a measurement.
{"material": "amorphous SiO₂/largely crystalline HfO₂ with an oxide layer of 50% Ge and 50% Rb, at 3.6×10¹⁴ cations/cm²", "family": "thinner and thicker dipole layers between amorphous silica and largely crystalline hafnia", "design": {"dopant": "Rb", "codopant": "Ge", "share": 50, "cations": 4}, "added_cations_1e14_per_cm2": {"Ge": 1.81, "Rb": 1.81}, "method": "Learned potentials made this structure. NEP89 quenched the two films, and PET-MAD relaxed them, and then, with every mass set to 25 u, melted the middle of the stack at 5000 K, held it at 3200 K for 4.5 ps, cooled it to 1400 K in 9 ps and then to 100 K, and relaxed it. r²SCAN at 500 eV (PAW, Γ point, dipole correction) then relaxed it for up to 12 steps, towards 0.12 eV/Å. Atoms tagged 0 stayed where the potentials put them, and those tagged 2 moved as one body. The undoped stacks' and crystalline oxides' values were calculated beforehand in the DFT code, with the same PAW files. A threshold shift is the vacuum step of a blank, which is the same stack with a layer of HfO₂, less this stack's. The blank's layer has as many cations as this one. What HSE06 adds to the blank is taken from a blank with eight. No cell was tested for whether bonds still join the silica to the hafnia.", "check_against_measurements": "At this dose the method failed its check. With La, Al and Y, mean shifts from the blank were 0.165 V off, where predicting no shift gives 0.166, though the three came out in the measured order. From the stack with no layer, which wasn't the check's zero, they were 0.05 V off. The measured values were interpolated or scaled from other doses, and the other elements and quantities are unchecked at this one. No measured shift was compared for Ge. No measured shift was compared for Rb.", "limits": "There is no silicon channel, gate metal or fixed charge, and the layer was put at the interface by hand. The potentials have no explicit long-range electrostatics. PET-MAD's energies favour large dipoles more than r²SCAN's do, so it probably exaggerates differences between layers. The slab's free faces can set its gap. The melt's height is fixed by an assumed volume for each oxide, which the added thickness mostly repeats.", "note": "This is one small glass. Its step scatters from glass to glass by 0.6 to 1.2 V, depending on the layer, so only the mean of many is a prediction. A state's shares are as the DFT code divides it among the atoms, and another division would give other shares.", "zero_of_the_shifts": "The blank only adds HfO₂ to HfO₂, which should shift nothing, yet its vacuum step lies 0.21 ± 0.05 V from that of the stack with no layer, for an unknown cause. So the zero of these shifts is unsure by about that much, and those from the blank were mostly more negative than the measured ones.", "threshold_shift_of_all_cells_V": {"mean": -0.811, "standard_error": 0.086, "cells": 125, "mean_from_the_stack_with_no_layer": -0.596}, "r2SCAN": {"vacuum_step_hafnia_less_silica_eV": -2.759, "slab_gap_eV": 2.239, "highest_filled_state_shares": {"Si": 0.05, "O": 0.94, "Hf": 0.0, "Ge": 0.0, "Rb": 0.0}, "lowest_empty_state_shares": {"Si": 0.01, "O": 0.46, "Hf": 0.51, "Ge": 0.01, "Rb": 0.01}, "threshold_shift_V": 1.214, "largest_force_left_eV_per_angstrom": 0.712, "dopants": {"Ge": {"effective_coordination_number": 4.41, "oxygen_bond_angstrom": 1.8, "share_of_its_oxygens_on_Si": 0.25, "share_of_its_oxygens_on_Hf": 0.75}, "Rb": {"effective_coordination_number": 7.42, "oxygen_bond_angstrom": 2.887, "share_of_its_oxygens_on_Si": 0.75, "share_of_its_oxygens_on_Hf": 0.5}}, "Si_O_Si_bridges": 44, "oxygens_on_one_Si": 9, "O_O_bonds": 0}, "structure_from_the_learned_potentials": {"cell_angstrom": [10.5, 10.5, 28.0], "elements": "Si O Si Si Si O O O O Si O O Si O O O O O Si O O Si O O Si Si O Si O Si O O O O Si O O Si O Si O O O Si Si O Si Si Si O Si O O O Si O O O O O O O O Si O O O O O Si O O O Hf Hf Hf Hf Hf Hf O Hf O Hf O O O O O Hf Hf O O O O Hf O O O Hf O O O O O Hf O O O O Hf Hf Hf Hf O O O O O O O O Hf O Hf O O O Hf O O O O Hf O O O O Hf O Hf O O Hf O Ge O O O Rb Rb O Ge O", "tags": "111101100011101111100011001001100010010001111001001111000110010000110111121221211111212122211222211112121211212212112211112112211122112222221222111111111", "positions_angstrom": [[9.387, 9.132, 13.682], [7.362, 0.073, 11.687], [7.024, 9.002, 11.774], [2.219, 7.226, 9.635], [8.864, 7.868, 6.454], [10.325, 2.044, 11.957], [1.767, 5.957, 10.532], [5.533, 2.681, 6.791], [7.373, 4.471, 6.151], [2.384, 2.802, 9.007], [2.912, 9.226, 12.87], [9.283, 3.98, 10.395], [4.771, 4.75, 11.911], [10.433, 10.126, 8.682], [4.368, 10.081, 10.593], [8.623, 1.314, 9.817], [9.637, 7.644, 10.315], [3.331, 1.782, 9.82], [8.289, 7.467, 9.551], [9.747, 3.645, 5.502], [7.304, 3.575, 8.596], [9.928, 2.061, 5.883], [5.964, 4.97, 13.065], [0.243, 9.324, 12.794], [4.35, 5.27, 8.911], [6.373, 3.944, 7.302], [2.058, 8.488, 10.689], [0.784, 9.171, 7.67], [3.167, 4.187, 8.792], [1.877, 5.607, 12.263], [0.781, 4.359, 12.047], [6.188, 0.344, 5.773], [8.029, 0.079, 7.618], [1.421, 7.861, 8.356], [0.126, 3.319, 11.01], [2.064, 2.247, 7.544], [4.922, 0.519, 8.125], [3.946, 2.218, 13.342], [10.311, 8.581, 6.533], [8.949, 4.845, 6.284], [3.718, 6.763, 8.991], [1.263, 7.033, 12.8], [8.131, 8.486, 12.846], [8.484, 4.572, 9.127], [4.646, 0.88, 9.663], [1.906, 10.106, 6.987], [2.13, 1.106, 6.41], [7.382, 1.463, 10.859], [5.07, 1.144, 6.625], [5.334, 5.141, 7.643], [4.252, 9.818, 12.184], [5.558, 8.885, 12.526], [5.954, 1.68, 10.172], [7.759, 5.901, 9.648], [7.746, 10.481, 6.012], [3.649, 1.097, 5.827], [9.071, 6.394, 5.779], [5.14, 4.956, 10.349], [4.272, 3.208, 12.121], [9.815, 1.931, 7.512], [0.899, 1.515, 5.412], [4.482, 0.74, 12.962], [9.45, 4.824, 7.841], [9.256, 0.728, 8.45], [8.181, 7.773, 7.939], [7.981, 8.925, 5.572], [3.531, 5.686, 12.306], [7.623, 2.513, 12.079], [8.751, 1.072, 5.295], [1.559, 8.515, 12.231], [7.051, 8.269, 10.356], [1.012, 2.902, 9.776], [1.983, 8.989, 18.924], [7.099, 9.107, 22.276], [7.15, 0.007, 18.596], [8.849, 6.522, 21.177], [5.346, 1.271, 21.174], [5.314, 7.408, 17.316], [5.346, 6.52, 21.178], [3.287, 1.021, 17.093], [6.91, 4.765, 18.52], [9.454, 8.133, 14.946], [9.033, 1.94, 13.38], [10.298, 2.829, 14.808], [1.845, 10.402, 22.645], [8.87, 3.76, 17.867], [0.102, 5.114, 20.698], [1.777, 6.194, 19.064], [0.098, 9.109, 22.277], [1.846, 6.521, 21.181], [0.094, 10.363, 20.692], [3.574, 6.101, 17.204], [5.223, 3.758, 18.659], [3.595, 10.358, 20.69], [0.098, 3.857, 22.278], [7.098, 2.384, 20.886], [1.845, 2.707, 22.702], [8.77, 6.127, 18.935], [9.108, 7.732, 16.844], [3.635, 8.628, 16.945], [0.159, 6.283, 17.045], [8.849, 7.958, 22.704], [0.267, 1.297, 17.128], [5.346, 10.399, 22.647], [9.008, 2.222, 16.607], [0.098, 7.64, 20.886], [1.874, 5.003, 14.047], [8.959, 0.147, 14.174], [8.845, 10.4, 22.651], [3.728, 10.2, 18.525], [8.848, 1.272, 21.176], [3.598, 9.107, 22.275], [0.112, 10.208, 18.576], [1.847, 7.961, 22.705], [1.758, 3.606, 18.617], [8.744, 9.124, 18.294], [7.099, 10.357, 20.691], [3.596, 7.633, 20.889], [5.363, 0.952, 19.092], [0.392, 8.856, 17.035], [7.503, 1.033, 16.891], [6.218, 4.057, 14.812], [0.097, 2.391, 20.884], [3.491, 4.725, 18.641], [2.065, 3.34, 16.254], [7.098, 7.634, 20.887], [8.844, 5.149, 22.648], [1.94, 7.59, 17.508], [8.941, 1.043, 19.084], [1.808, 1.013, 19.07], [5.347, 2.707, 22.701], [3.594, 5.106, 20.695], [10.475, 5.032, 18.577], [6.411, 5.056, 16.558], [7.095, 5.108, 20.693], [3.596, 2.384, 20.887], [5.345, 5.148, 22.651], [3.596, 3.856, 22.278], [8.849, 2.708, 22.704], [1.844, 1.273, 21.173], [7.847, 2.945, 14.923], [5.348, 7.958, 22.701], [7.098, 3.855, 22.276], [1.847, 5.15, 22.657], [1.506, 3.424, 14.589], [4.829, 2.72, 14.644], [7.09, 7.686, 16.509], [2.377, 2.155, 13.714], [5.696, 10.281, 15.195], [8.918, 5.925, 12.453], [5.576, 6.323, 18.986], [1.918, 2.069, 17.509], [5.606, 9.097, 18.359]]}, "structure_after_r2SCAN": {"cell_angstrom": [10.5, 10.5, 28.0], "elements": "Si O Si Si Si O O O O Si O O Si O O O O O Si O O Si O O Si Si O Si O Si O O O O Si O O Si O Si O O O Si Si O Si Si Si O Si O O O Si O O O O O O O O Si O O O O O Si O O O Hf Hf Hf Hf Hf Hf O Hf O Hf O O O O O Hf Hf O O O O Hf O O O Hf O O O O O Hf O O O O Hf Hf Hf Hf O O O O O O O O Hf O Hf O O O Hf O O O O Hf O O O O Hf O Hf O O Hf O Ge O O O Rb Rb O Ge O", "tags": "111101100011101111100011001001100010010001111001001111000110010000110111121221211111212122211222211112121211212212112211112112211122112222221222111111111", "positions_angstrom": [[9.645, 9.058, 13.621], [7.594, 0.229, 11.823], [7.216, 9.117, 11.778], [2.234, 7.222, 9.608], [8.864, 7.868, 6.454], [10.309, 2.054, 11.873], [1.779, 5.954, 10.517], [5.533, 2.681, 6.791], [7.373, 4.471, 6.151], [2.384, 2.802, 9.007], [3.092, 9.135, 12.873], [9.298, 4.041, 10.383], [4.807, 4.741, 11.874], [10.433, 10.126, 8.682], [4.387, 10.054, 10.575], [8.61, 1.346, 9.791], [9.694, 7.597, 10.301], [3.316, 1.768, 9.828], [8.348, 7.493, 9.54], [9.747, 3.645, 5.502], [7.304, 3.575, 8.596], [9.928, 2.061, 5.883], [6.062, 4.922, 12.946], [0.424, 9.358, 12.669], [4.35, 5.27, 8.911], [6.373, 3.944, 7.302], [2.164, 8.481, 10.656], [0.784, 9.171, 7.67], [3.167, 4.187, 8.792], [1.956, 5.613, 12.215], [0.854, 4.335, 12.041], [6.188, 0.344, 5.773], [8.029, 0.079, 7.618], [1.421, 7.861, 8.356], [0.129, 3.354, 10.978], [2.064, 2.247, 7.544], [4.922, 0.519, 8.125], [4.012, 2.241, 13.372], [10.311, 8.581, 6.533], [8.949, 4.845, 6.284], [3.718, 6.763, 8.991], [1.386, 7.037, 12.79], [8.302, 8.544, 12.822], [8.47, 4.611, 9.119], [4.625, 0.861, 9.655], [1.906, 10.106, 6.987], [2.13, 1.106, 6.41], [7.396, 1.558, 10.827], [5.07, 1.144, 6.625], [5.334, 5.141, 7.643], [4.362, 9.831, 12.166], [5.744, 9.012, 12.507], [5.934, 1.624, 10.222], [7.744, 5.944, 9.651], [7.746, 10.481, 6.012], [3.649, 1.097, 5.827], [9.071, 6.394, 5.779], [5.166, 4.921, 10.311], [4.2, 3.244, 12.132], [9.815, 1.931, 7.512], [0.899, 1.515, 5.412], [4.529, 0.778, 12.914], [9.45, 4.824, 7.841], [9.256, 0.728, 8.45], [8.181, 7.773, 7.939], [7.981, 8.925, 5.572], [3.617, 5.752, 12.256], [7.62, 2.64, 12.009], [8.751, 1.072, 5.295], [1.722, 8.5, 12.2], [7.189, 8.442, 10.336], [1.006, 2.936, 9.745], [2.706, 8.64, 18.381], [7.855, 8.727, 21.733], [7.812, -0.728, 18.079], [9.605, 6.143, 20.634], [6.103, 0.891, 20.631], [5.986, 7.136, 16.876], [6.103, 6.14, 20.635], [3.886, 0.879, 16.551], [7.77, 4.488, 17.992], [9.839, 7.871, 14.677], [8.981, 1.733, 13.219], [10.33, 2.662, 14.555], [2.602, 10.022, 22.102], [9.459, 3.37, 17.484], [0.858, 4.734, 20.155], [2.537, 5.85, 18.488], [0.854, 8.73, 21.734], [2.603, 6.141, 20.638], [0.851, 9.983, 20.15], [4.314, 5.75, 16.586], [6.103, 3.388, 17.924], [4.352, 9.978, 20.147], [0.854, 3.477, 21.736], [7.855, 2.004, 20.344], [2.602, 2.328, 22.159], [9.529, 5.805, 18.303], [9.822, 7.364, 16.602], [4.359, 8.372, 16.409], [0.918, 5.949, 16.512], [9.605, 7.578, 22.161], [0.951, 0.848, 16.637], [6.103, 10.02, 22.104], [9.557, 1.673, 16.413], [0.855, 7.26, 20.343], [2.014, 4.955, 13.996], [9.282, 0.031, 14.237], [9.602, 10.02, 22.108], [4.402, 9.936, 18.006], [9.605, 0.892, 20.633], [4.354, 8.727, 21.732], [0.874, 9.808, 18.074], [2.604, 7.581, 22.162], [2.83, 3.244, 18.192], [9.632, 8.672, 18.14], [7.856, 9.977, 20.148], [4.353, 7.253, 20.346], [6.092, 0.533, 18.542], [1.076, 8.478, 16.533], [8.045, 0.469, 16.548], [6.511, 3.95, 14.603], [0.854, 2.011, 20.341], [4.47, 4.456, 18.112], [1.66, 3.263, 16.225], [7.855, 7.254, 20.344], [9.601, 4.769, 22.105], [2.672, 7.247, 16.933], [9.638, 0.682, 18.488], [2.53, 0.66, 18.567], [6.104, 2.328, 22.158], [4.35, 4.726, 20.152], [11.38, 4.576, 17.89], [7.155, 5.208, 16.119], [7.852, 4.728, 20.15], [4.353, 2.004, 20.344], [6.102, 4.769, 22.108], [4.353, 3.476, 21.735], [9.606, 2.328, 22.161], [2.601, 0.893, 20.63], [7.901, 2.615, 14.804], [6.104, 7.579, 22.158], [7.854, 3.475, 21.733], [2.604, 4.77, 22.114], [1.428, 3.414, 14.422], [4.968, 2.782, 14.602], [7.806, 7.88, 16.506], [2.487, 2.105, 13.89], [6.112, 10.458, 14.926], [8.968, 5.951, 12.39], [6.156, 5.911, 18.525], [2.484, 1.807, 17.074], [6.062, 8.608, 18.226]]}, "run_times": ["melt and quench of 2 cells with the learned potential PET-MAD, 64 runs (153 atoms): 1,929 to 5,661 s each on 4 vCPUs (AMD EPYC, Intel Xeon).", "r²SCAN relaxation, 128 runs (153 atoms): 96 to 841 s each on 16 vCPUs (AMD EPYC, Intel Xeon).", "HSE06 single point, 4 runs (153 atoms): 446 to 728 s each on 16 vCPUs (AMD EPYC, Intel Xeon)."]}